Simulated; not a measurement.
{"material": "amorphous Zr₀.₇Mg₀.₃O₁.₇ on GaN", "family": "amorphous insulators on GaN and silicon carbide", "design": {"channel": "GaN", "host": "Zr", "guest": "Mg", "share": 0.3, "nitrogen": 0}, "what": "one periodic stack of amorphous Zr₀.₇Mg₀.₃O₁.₇ and GaN(0001), with two interfaces", "formula": "Ga120Mg12Zr28H18N120O77", "method": "Quenched from the melt with the learned potential PET-MAD, and partly relaxed in r²SCAN with the channel's inner planes held. The barriers use this stack's line-up, HSE06 edges for the channel, and dielectric-dependent PBE0 edges for the vibrating glass. The channel is two mirrored halves, whose backs are capped with hydrogen and face each other across a gap.", "check_against_measurements": {"summary": "Barriers for holes were compared with 18 photoemission values from three groups, mostly of simple oxides on GaN. A change of insulator within one group's values was 0.63 eV off, against 1.03 eV for predicting no change, but among the metal oxides alone it was hardly better than predicting no change. Barriers for electrons failed the same check (1.6 eV off, no better than no change), and oxynitrides, the interface's own dipole and the other properties are unchecked.", "properties": {"barrier for holes": {"bar": "missed, with an error in a change of 0.63 eV, where 0.5 was allowed and predicting no change gives 1.03", "least_change_taken_as_resolved": "0.65 eV"}}, "failed": {"barrier for electrons": "an error in a change of 1.63 eV, against a bar of 0.50 and 1.60 for predicting no change"}}, "caveats": ["The hybrid's gaps of these glasses can miss those of real films by about 2 eV either way. Silica's is 9.9 eV against a measured 8.9 (Afanas'ev and Stesmans, 2000), and MgO's barriers on GaN are 2.3 eV for holes and 0.1 for electrons, against a measured 1.2 and 2.8 (Supardan and colleagues, 2019)."], "caution": "Some of these results are doubtful; see the notes after them.", "against_photoemission": "This very pair wasn't compared. In the check's ZrO₂ on GaN, the insulator's conduction edge over the channel's valence edge is 0.32 eV below one group's measured value, and the barrier for holes is 0.75 eV above one group's measured value. This design may miss by another amount.", "quench_ps": 14.1, "barriers_ev": {"electrons": 1.2, "holes": 1.364}, "r2scan_gap_at_one_k_point_ev": 2.333, "largest_force_left_ev_angstrom": 0.059, "structure_from_learned_potential": {"lattice_angstrom": [[9.567, 5.524, 0.0], [-9.567, 5.524, 0.0], [0.0, 0.0, 44.264]], "sites_fractional": [["Ga", 0.0009, 0.4949, 0.6321], ["Ga", 0.1692, 0.8299, 0.6344], ["Ga", 0.0025, 0.9929, 0.6348], ["Ga", 0.1656, 0.3286, 0.6336], ["Ga", 0.3345, 0.6633, 0.6334], ["Ga", 0.3342, 0.1639, 0.6336], ["Ga", 0.4996, 0.4945, 0.6351], ["Ga", 0.6688, 0.8281, 0.6342], ["Ga", 0.5024, 0.9967, 0.6345], ["Ga", 0.6712, 0.3269, 0.6347], ["Ga", 0.8336, 0.6609, 0.6334], ["Ga", 0.8344, 0.1612, 0.634], ["N", 0.1686, 0.6643, 0.6191], ["N", 0.3356, 0.9965, 0.6199], ["N", 0.1678, 0.1614, 0.6191], ["N", 0.3353, 0.4972, 0.6198], ["N", 0.5025, 0.8306, 0.6199], ["N", 0.5039, 0.3306, 0.6202], ["N", 0.666, 0.6609, 0.6197], ["N", 0.8346, 0.9938, 0.6199], ["N", 0.6674, 0.1606, 0.6194], ["N", 0.833, 0.4949, 0.6191], ["N", 0.0017, 0.8266, 0.6195], ["N", 0.9983, 0.3277, 0.6187], ["Ga", 0.1671, 0.6669, 0.5751], ["Ga", 0.3337, 0.9995, 0.5756], ["Ga", 0.1667, 0.1657, 0.5754], ["Ga", 0.3338, 0.4997, 0.5755], ["Ga", 0.5006, 0.8333, 0.5755], ["Ga", 0.5008, 0.3332, 0.5758], ["Ga", 0.6663, 0.6658, 0.5755], ["Ga", 0.8337, 0.9992, 0.5757], ["Ga", 0.6669, 0.166, 0.5754], ["Ga", 0.8329, 0.4992, 0.5752], ["Ga", 0.0003, 0.8327, 0.5755], ["Ga", 0.9997, 0.3324, 0.575], ["N", 0.0, 0.5, 0.5607], ["N", 0.1667, 0.8333, 0.5607], ["N", 0.0, 0.0, 0.5607], ["N", 0.1667, 0.3333, 0.5607], ["N", 0.3333, 0.6667, 0.5607], ["N", 0.3333, 0.1667, 0.5607], ["N", 0.5, 0.5, 0.5607], ["N", 0.6667, 0.8333, 0.5607], ["N", 0.5, 0.0, 0.5607], ["N", 0.6667, 0.3333, 0.5607], ["N", 0.8333, 0.6667, 0.5607], ["N", 0.8333, 0.1667, 0.5607], ["Ga", 0.0, 0.5, 0.5165], ["Ga", 0.1667, 0.8333, 0.5165], ["Ga", 0.0, 0.0, 0.5165], ["Ga", 0.1667, 0.3333, 0.5165], ["Ga", 0.3333, 0.6667, 0.5165], ["Ga", 0.3333, 0.1667, 0.5165], ["Ga", 0.5, 0.5, 0.5165], ["Ga", 0.6667, 0.8333, 0.5165], ["Ga", 0.5, 0.0, 0.5165], ["Ga", 0.6667, 0.3333, 0.5165], ["Ga", 0.8333, 0.6667, 0.5165], ["Ga", 0.8333, 0.1667, 0.5165], ["N", 0.1667, 0.6667, 0.5021], ["N", 0.3333, 1.0, 0.5021], ["N", 0.1667, 0.1667, 0.5021], ["N", 0.3333, 0.5, 0.5021], ["N", 0.5, 0.8333, 0.5021], ["N", 0.5, 0.3333, 0.5021], ["N", 0.6667, 0.6667, 0.5021], ["N", 0.8333, 1.0, 0.5021], ["N", 0.6667, 0.1667, 0.5021], ["N", 0.8333, 0.5, 0.5021], ["N", 0.0, 0.8333, 0.5021], ["N", 1.0, 0.3333, 0.5021], ["Ga", 0.1667, 0.6667, 0.4579], ["Ga", 0.3333, 1.0, 0.4579], ["Ga", 0.1667, 0.1667, 0.4579], ["Ga", 0.3333, 0.5, 0.4579], ["Ga", 0.5, 0.8333, 0.4579], ["Ga", 0.5, 0.3333, 0.4579], ["Ga", 0.6667, 0.6667, 0.4579], ["Ga", 0.8333, 1.0, 0.4579], ["Ga", 0.6667, 0.1667, 0.4579], ["Ga", 0.8333, 0.5, 0.4579], ["Ga", 0.0, 0.8333, 0.4579], ["Ga", 1.0, 0.3333, 0.4579], ["N", 0.0, 0.5, 0.4434], ["N", 0.1667, 0.8333, 0.4434], ["N", 0.0, 0.0, 0.4434], ["N", 0.1667, 0.3333, 0.4434], ["N", 0.3333, 0.6667, 0.4434], ["N", 0.3333, 0.1667, 0.4434], ["N", 0.5, 0.5, 0.4434], ["N", 0.6667, 0.8333, 0.4434], ["N", 0.5, 0.0, 0.4434], ["N", 0.6667, 0.3333, 0.4434], ["N", 0.8333, 0.6667, 0.4434], ["N", 0.8333, 0.1667, 0.4434], ["Ga", 0.0, 0.5, 0.3992], ["Ga", 0.1667, 0.8333, 0.3992], ["Ga", 0.0, 0.0, 0.3992], ["Ga", 0.1667, 0.3333, 0.3992], ["Ga", 0.3333, 0.6667, 0.3992], ["Ga", 0.3333, 0.1667, 0.3992], ["Ga", 0.5, 0.5, 0.3992], ["Ga", 0.6667, 0.8333, 0.3992], ["Ga", 0.5, 0.0, 0.3992], ["Ga", 0.6667, 0.3333, 0.3992], ["Ga", 0.8333, 0.6667, 0.3992], ["Ga", 0.8333, 0.1667, 0.3992], ["N", 0.1667, 0.6667, 0.3847], ["N", 0.3333, 1.0, 0.3847], ["N", 0.1667, 0.1667, 0.3847], ["N", 0.3333, 0.5, 0.3847], ["N", 0.5, 0.8333, 0.3847], ["N", 0.5, 0.3333, 0.3847], ["N", 0.6667, 0.6667, 0.3847], ["N", 0.8333, 1.0, 0.3847], ["N", 0.6667, 0.1667, 0.3847], ["N", 0.8333, 0.5, 0.3847], ["N", 0.0, 0.8333, 0.3847], ["N", 1.0, 0.3333, 0.3847], ["H", 0.3333, 1.0, 0.3617], ["H", 0.1667, 0.1667, 0.3617], ["H", 0.3333, 0.5, 0.3617], ["H", 0.5, 0.8333, 0.3617], ["H", 0.6667, 0.6667, 0.3617], ["H", 0.6667, 0.1667, 0.3617], ["H", 0.8333, 0.5, 0.3617], ["H", 0.0, 0.8333, 0.3617], ["H", 1.0, 0.3333, 0.3617], ["Ga", 0.0033, 0.5087, 0.9997], ["Ga", 0.1686, 0.8378, 0.003], ["Ga", 0.0021, 0.0039, 0.0], ["Ga", 0.1708, 0.3371, 0.9973], ["Ga", 0.3387, 0.6726, 0.9997], ["Ga", 0.3383, 0.1693, 0.0007], ["Ga", 0.5017, 0.503, 0.9999], ["Ga", 0.672, 0.8366, 0.0007], ["Ga", 0.5069, 0.0017, 0.0012], ["Ga", 0.6674, 0.3364, 0.9997], ["Ga", 0.837, 0.6705, 0.0007], ["Ga", 0.8378, 0.1713, 0.9995], ["N", 0.1711, 0.6705, 0.0146], ["N", 0.3393, 0.0031, 0.0152], ["N", 0.1717, 0.1722, 0.0136], ["N", 0.3345, 0.502, 0.0136], ["N", 0.5049, 0.8354, 0.0151], ["N", 0.5028, 0.3379, 0.0146], ["N", 0.668, 0.6677, 0.0143], ["N", 0.8359, 0.0054, 0.0148], ["N", 0.6709, 0.1712, 0.0141], ["N", 0.8341, 0.5021, 0.0148], ["N", 0.0015, 0.8384, 0.0155], ["N", 0.0059, 0.3401, 0.0129], ["Ga", 0.1674, 0.6665, 0.0587], ["Ga", 0.3346, 0.0007, 0.0591], ["Ga", 0.1675, 0.1679, 0.0581], ["Ga", 0.333, 0.4997, 0.058], ["Ga", 0.5007, 0.8333, 0.0589], ["Ga", 0.5007, 0.3342, 0.0586], ["Ga", 0.6667, 0.6665, 0.0586], ["Ga", 0.8337, 0.0009, 0.0586], ["Ga", 0.6677, 0.1676, 0.0584], ["Ga", 0.8336, 0.5002, 0.0586], ["Ga", 0.9998, 0.8342, 0.0591], ["Ga", 0.0013, 0.3342, 0.0578], ["N", 0.0, 0.5, 0.0731], ["N", 0.1667, 0.8333, 0.0731], ["N", 0.0, 0.0, 0.0731], ["N", 0.1667, 0.3333, 0.0731], ["N", 0.3333, 0.6667, 0.0731], ["N", 0.3333, 0.1667, 0.0731], ["N", 0.5, 0.5, 0.0731], ["N", 0.6667, 0.8333, 0.0731], ["N", 0.5, 0.0, 0.0731], ["N", 0.6667, 0.3333, 0.0731], ["N", 0.8333, 0.6667, 0.0731], ["N", 0.8333, 0.1667, 0.0731], ["Ga", 0.0, 0.5, 0.1173], ["Ga", 0.1667, 0.8333, 0.1173], ["Ga", 0.0, 0.0, 0.1173], ["Ga", 0.1667, 0.3333, 0.1173], ["Ga", 0.3333, 0.6667, 0.1173], ["Ga", 0.3333, 0.1667, 0.1173], ["Ga", 0.5, 0.5, 0.1173], ["Ga", 0.6667, 0.8333, 0.1173], ["Ga", 0.5, 0.0, 0.1173], ["Ga", 0.6667, 0.3333, 0.1173], ["Ga", 0.8333, 0.6667, 0.1173], ["Ga", 0.8333, 0.1667, 0.1173], ["N", 0.1667, 0.6667, 0.1318], ["N", 0.3333, 1.0, 0.1318], ["N", 0.1667, 0.1667, 0.1318], ["N", 0.3333, 0.5, 0.1318], ["N", 0.5, 0.8333, 0.1318], ["N", 0.5, 0.3333, 0.1318], ["N", 0.6667, 0.6667, 0.1318], ["N", 0.8333, 1.0, 0.1318], ["N", 0.6667, 0.1667, 0.1318], ["N", 0.8333, 0.5, 0.1318], ["N", 0.0, 0.8333, 0.1318], ["N", 1.0, 0.3333, 0.1318], ["Ga", 0.1667, 0.6667, 0.176], ["Ga", 0.3333, 1.0, 0.176], ["Ga", 0.1667, 0.1667, 0.176], ["Ga", 0.3333, 0.5, 0.176], ["Ga", 0.5, 0.8333, 0.176], ["Ga", 0.5, 0.3333, 0.176], ["Ga", 0.6667, 0.6667, 0.176], ["Ga", 0.8333, 1.0, 0.176], ["Ga", 0.6667, 0.1667, 0.176], ["Ga", 0.8333, 0.5, 0.176], ["Ga", 0.0, 0.8333, 0.176], ["Ga", 1.0, 0.3333, 0.176], ["N", 0.0, 0.5, 0.1905], ["N", 0.1667, 0.8333, 0.1905], ["N", 0.0, 0.0, 0.1905], ["N", 0.1667, 0.3333, 0.1905], ["N", 0.3333, 0.6667, 0.1905], ["N", 0.3333, 0.1667, 0.1905], ["N", 0.5, 0.5, 0.1905], ["N", 0.6667, 0.8333, 0.1905], ["N", 0.5, 0.0, 0.1905], ["N", 0.6667, 0.3333, 0.1905], ["N", 0.8333, 0.6667, 0.1905], ["N", 0.8333, 0.1667, 0.1905], ["Ga", 0.0, 0.5, 0.2347], ["Ga", 0.1667, 0.8333, 0.2347], ["Ga", 0.0, 0.0, 0.2347], ["Ga", 0.1667, 0.3333, 0.2347], ["Ga", 0.3333, 0.6667, 0.2347], ["Ga", 0.3333, 0.1667, 0.2347], ["Ga", 0.5, 0.5, 0.2347], ["Ga", 0.6667, 0.8333, 0.2347], ["Ga", 0.5, 0.0, 0.2347], ["Ga", 0.6667, 0.3333, 0.2347], ["Ga", 0.8333, 0.6667, 0.2347], ["Ga", 0.8333, 0.1667, 0.2347], ["N", 0.1667, 0.6667, 0.2492], ["N", 0.3333, 1.0, 0.2492], ["N", 0.1667, 0.1667, 0.2492], ["N", 0.3333, 0.5, 0.2492], ["N", 0.5, 0.8333, 0.2492], ["N", 0.5, 0.3333, 0.2492], ["N", 0.6667, 0.6667, 0.2492], ["N", 0.8333, 1.0, 0.2492], ["N", 0.6667, 0.1667, 0.2492], ["N", 0.8333, 0.5, 0.2492], ["N", 0.0, 0.8333, 0.2492], ["N", 1.0, 0.3333, 0.2492], ["H", 0.3333, 1.0, 0.2722], ["H", 0.1667, 0.1667, 0.2722], ["H", 0.3333, 0.5, 0.2722], ["H", 0.5, 0.8333, 0.2722], ["H", 0.6667, 0.6667, 0.2722], ["H", 0.6667, 0.1667, 0.2722], ["H", 0.8333, 0.5, 0.2722], ["H", 0.0, 0.8333, 0.2722], ["H", 1.0, 0.3333, 0.2722], ["O", 0.1807, 0.838, 0.6772], ["Zr", 0.5036, 0.8143, 0.7039], ["O", 0.4688, 0.9463, 0.9032], ["O", 0.1957, 0.8398, 0.9064], ["O", 0.212, 0.3504, 0.7817], ["O", 0.9481, 0.5411, 0.9025], ["O", 0.6352, 0.0906, 0.8463], ["O", 0.8297, 0.1448, 0.6756], ["O", 0.0051, 0.6613, 0.7215], ["O", 0.6869, 0.3169, 0.6766], ["O", 0.3092, 0.9527, 0.8504], ["O", 0.4616, 0.2154, 0.8485], ["O", 0.8986, 0.6773, 0.838], ["Zr", 0.0081, 0.1629, 0.9294], ["O", 0.5571, 0.7179, 0.9091], ["Zr", 0.0053, 0.7127, 0.9307], ["O", 0.1832, 0.4979, 0.7288], ["O", 0.6436, 0.7943, 0.6765], ["Zr", 0.6435, 0.9226, 0.8266], ["O", 0.6825, 0.4834, 0.7228], ["O", 0.1787, 0.3478, 0.9528], ["Zr", 0.3451, 0.9876, 0.9368], ["O", 0.4097, 0.4348, 0.8987], ["O", 0.5094, 0.9859, 0.959], ["Zr", 0.3437, 0.0139, 0.7025], ["Zr", 0.3972, 0.5268, 0.7729], ["Zr", 0.7095, 0.1592, 0.7081], ["O", 0.3921, 0.1488, 0.9047], ["O", 0.8259, 0.6549, 0.6755], ["O", 0.4937, 0.4956, 0.9566], ["O", 0.2043, 0.0105, 0.732], ["Mg", 0.8338, 0.3765, 0.8049], ["Mg", 0.073, 0.4965, 0.8744], ["O", 0.7129, 0.848, 0.7903], ["Mg", 0.5253, 0.3263, 0.6958], ["O", 0.9875, 0.5314, 0.9583], ["O", 0.8396, 0.8013, 0.728], ["Zr", 0.6029, 0.3728, 0.7628], ["O", 0.4175, 0.252, 0.7891], ["Mg", 0.0049, 0.1415, 0.6927], ["O", 0.4071, 0.3664, 0.739], ["Zr", 0.239, 0.1022, 0.8674], ["O", 0.5015, 0.9412, 0.7983], ["Mg", 0.4393, 0.3622, 0.8279], ["O", 0.7957, 0.5143, 0.7842], ["O", 0.8614, 0.3386, 0.7281], ["Zr", 0.7999, 0.5393, 0.8718], ["Zr", 0.5068, 0.6139, 0.864], ["O", 0.0032, 0.0368, 0.9598], ["Zr", 0.6682, 0.6473, 0.7037], ["O", 0.8627, 0.0697, 0.8384], ["Zr", 0.8379, 0.2102, 0.8682], ["O", 0.6455, 0.2429, 0.789], ["O", 0.6855, 0.8389, 0.9591], ["Zr", 0.2407, 0.1766, 0.7582], ["O", 0.2343, 0.2374, 0.8387], ["O", 0.6137, 0.9741, 0.7299], ["O", 0.7065, 0.2377, 0.9004], ["O", 0.7065, 0.7819, 0.8477], ["Mg", 0.2972, 0.4079, 0.7041], ["O", 0.2665, 0.5947, 0.8935], ["O", 0.6262, 0.5191, 0.8473], ["O", 0.4979, 0.4817, 0.6779], ["Zr", 0.0645, 0.229, 0.8175], ["Zr", 0.3114, 0.7912, 0.8748], ["O", 0.9531, 0.3008, 0.7902], ["Mg", 0.8438, 0.488, 0.6986], ["O", 0.1422, 0.2331, 0.7277], ["O", 0.6643, 0.3374, 0.9573], ["O", 0.1546, 0.3179, 0.6737], ["O", 0.3631, 0.6763, 0.7815], ["Zr", 0.4721, 0.1068, 0.8119], ["O", 0.3563, 0.6736, 0.9584], ["Zr", 0.4998, 0.345, 0.9291], ["O", 0.0058, 0.5105, 0.6734], ["Zr", 0.3191, 0.821, 0.7725], ["O", 0.6732, 0.4903, 0.9094], ["O", 0.0028, 0.9805, 0.6756], ["O", 0.8513, 0.6902, 0.9595], ["O", 0.5073, 0.9913, 0.6777], ["Zr", 0.6198, 0.9144, 0.9267], ["Mg", 0.9521, 0.6663, 0.7623], ["Zr", 0.1065, 0.8149, 0.8237], ["O", 0.8338, 0.3914, 0.8502], ["O", 0.0467, 0.084, 0.7818], ["Mg", 0.9006, 0.9175, 0.874], ["O", 0.5206, 0.1803, 0.726], ["Mg", 0.7058, 0.6823, 0.9321], ["O", 0.091, 0.1016, 0.8965], ["Zr", 0.1554, 0.6328, 0.7018], ["O", 0.5087, 0.6559, 0.7287], ["O", 0.1385, 0.6774, 0.8498], ["Zr", 0.8685, 0.9396, 0.7603], ["Zr", 0.3348, 0.5292, 0.93], ["O", 0.8028, 0.0239, 0.9024], ["O", 0.8827, 0.1048, 0.7347], ["O", 0.1195, 0.7053, 0.7859], ["Zr", 0.0207, 0.3119, 0.7477], ["O", 0.2786, 0.9718, 0.7931], ["O", 0.3681, 0.1666, 0.9596], ["Zr", 0.7489, 0.6781, 0.81], ["O", 0.9737, 0.3148, 0.9055], ["O", 0.3312, 0.6752, 0.6757], ["Mg", 0.9991, 0.824, 0.6975], ["O", 0.413, 0.5293, 0.8254], ["O", 0.1693, 0.8514, 0.9614], ["Mg", 0.5308, 0.1281, 0.8786], ["O", 0.8509, 0.196, 0.9573], ["O", 0.3606, 0.1651, 0.6753], ["O", 0.5837, 0.5396, 0.7827], ["O", 0.0371, 0.3357, 0.8497], ["O", 0.4771, 0.7867, 0.8529], ["O", 0.0652, 0.9495, 0.8477], ["Zr", 0.84, 0.3544, 0.9338], ["O", 0.8801, 0.7504, 0.9005], ["O", 0.3248, 0.8203, 0.726], ["O", 0.9296, 0.8047, 0.7868]]}, "structure_after_r2scan": {"lattice_angstrom": [[9.567, 5.524, 0.0], [-9.567, 5.524, 0.0], [0.0, 0.0, 44.264]], "sites_fractional": [["Ga", 0.9993, 0.497, 0.6321], ["Ga", 0.1676, 0.832, 0.6343], ["Ga", 0.001, 0.9955, 0.6347], ["Ga", 0.1643, 0.3304, 0.6334], ["Ga", 0.3323, 0.6649, 0.6334], ["Ga", 0.3331, 0.1656, 0.6333], ["Ga", 0.4978, 0.496, 0.6347], ["Ga", 0.6666, 0.8298, 0.6341], ["Ga", 0.5009, 0.9983, 0.6346], ["Ga", 0.67, 0.3287, 0.6344], ["Ga", 0.8318, 0.6628, 0.6333], ["Ga", 0.8324, 0.1632, 0.6339], ["N", 0.1673, 0.6662, 0.6191], ["N", 0.3344, 0.998, 0.6198], ["N", 0.1668, 0.1633, 0.6191], ["N", 0.3338, 0.4991, 0.6198], ["N", 0.5005, 0.8321, 0.6199], ["N", 0.5028, 0.3322, 0.62], ["N", 0.6644, 0.6628, 0.6196], ["N", 0.8329, 0.9958, 0.6199], ["N", 0.6657, 0.1621, 0.6194], ["N", 0.8317, 0.4969, 0.619], ["N", 0.0002, 0.8287, 0.6196], ["N", 0.9969, 0.3297, 0.6187], ["Ga", 0.1669, 0.6671, 0.5751], ["Ga", 0.3336, 0.9997, 0.5755], ["Ga", 0.1666, 0.166, 0.5754], ["Ga", 0.3336, 0.4998, 0.5755], ["Ga", 0.5004, 0.8336, 0.5756], ["Ga", 0.5008, 0.3335, 0.5757], ["Ga", 0.6662, 0.666, 0.5755], ["Ga", 0.8335, 0.9994, 0.5757], ["Ga", 0.6666, 0.1661, 0.5754], ["Ga", 0.8328, 0.4995, 0.5752], ["Ga", 0.0003, 0.833, 0.5755], ["Ga", 0.9995, 0.3325, 0.5751], ["N", 0.0, 0.5, 0.5607], ["N", 0.1667, 0.8333, 0.5607], ["N", 0.0, 0.0, 0.5607], ["N", 0.1667, 0.3333, 0.5607], ["N", 0.3333, 0.6667, 0.5607], ["N", 0.3333, 0.1667, 0.5607], ["N", 0.5, 0.5, 0.5607], ["N", 0.6667, 0.8333, 0.5607], ["N", 0.5, 0.0, 0.5607], ["N", 0.6667, 0.3333, 0.5607], ["N", 0.8333, 0.6667, 0.5607], ["N", 0.8333, 0.1667, 0.5607], ["Ga", 0.0, 0.5, 0.5165], ["Ga", 0.1667, 0.8333, 0.5165], ["Ga", 0.0, 0.0, 0.5165], ["Ga", 0.1667, 0.3333, 0.5165], ["Ga", 0.3333, 0.6667, 0.5165], ["Ga", 0.3333, 0.1667, 0.5165], ["Ga", 0.5, 0.5, 0.5165], ["Ga", 0.6667, 0.8333, 0.5165], ["Ga", 0.5, 0.0, 0.5165], ["Ga", 0.6667, 0.3333, 0.5165], ["Ga", 0.8333, 0.6667, 0.5165], ["Ga", 0.8333, 0.1667, 0.5165], ["N", 0.1667, 0.6667, 0.5021], ["N", 0.3333, 1.0, 0.5021], ["N", 0.1667, 0.1667, 0.5021], ["N", 0.3333, 0.5, 0.5021], ["N", 0.5, 0.8333, 0.5021], ["N", 0.5, 0.3333, 0.5021], ["N", 0.6667, 0.6667, 0.5021], ["N", 0.8333, 1.0, 0.5021], ["N", 0.6667, 0.1667, 0.5021], ["N", 0.8333, 0.5, 0.5021], ["N", 0.0, 0.8333, 0.5021], ["N", 1.0, 0.3333, 0.5021], ["Ga", 0.1667, 0.6667, 0.4579], ["Ga", 0.3333, 1.0, 0.4579], ["Ga", 0.1667, 0.1667, 0.4579], ["Ga", 0.3333, 0.5, 0.4579], ["Ga", 0.5, 0.8333, 0.4579], ["Ga", 0.5, 0.3333, 0.4579], ["Ga", 0.6667, 0.6667, 0.4579], ["Ga", 0.8333, 1.0, 0.4579], ["Ga", 0.6667, 0.1667, 0.4579], ["Ga", 0.8333, 0.5, 0.4579], ["Ga", 0.0, 0.8333, 0.4579], ["Ga", 1.0, 0.3333, 0.4579], ["N", 0.0, 0.5, 0.4434], ["N", 0.1667, 0.8333, 0.4434], ["N", 0.0, 0.0, 0.4434], ["N", 0.1667, 0.3333, 0.4434], ["N", 0.3333, 0.6667, 0.4434], ["N", 0.3333, 0.1667, 0.4434], ["N", 0.5, 0.5, 0.4434], ["N", 0.6667, 0.8333, 0.4434], ["N", 0.5, 0.0, 0.4434], ["N", 0.6667, 0.3333, 0.4434], ["N", 0.8333, 0.6667, 0.4434], ["N", 0.8333, 0.1667, 0.4434], ["Ga", 0.0, 0.5, 0.3992], ["Ga", 0.1667, 0.8333, 0.3992], ["Ga", 0.0, 0.0, 0.3992], ["Ga", 0.1667, 0.3333, 0.3992], ["Ga", 0.3333, 0.6667, 0.3992], ["Ga", 0.3333, 0.1667, 0.3992], ["Ga", 0.5, 0.5, 0.3992], ["Ga", 0.6667, 0.8333, 0.3992], ["Ga", 0.5, 0.0, 0.3992], ["Ga", 0.6667, 0.3333, 0.3992], ["Ga", 0.8333, 0.6667, 0.3992], ["Ga", 0.8333, 0.1667, 0.3992], ["N", 0.1667, 0.6667, 0.3847], ["N", 0.3333, 1.0, 0.3847], ["N", 0.1667, 0.1667, 0.3847], ["N", 0.3333, 0.5, 0.3847], ["N", 0.5, 0.8333, 0.3847], ["N", 0.5, 0.3333, 0.3847], ["N", 0.6667, 0.6667, 0.3847], ["N", 0.8333, 1.0, 0.3847], ["N", 0.6667, 0.1667, 0.3847], ["N", 0.8333, 0.5, 0.3847], ["N", 0.0, 0.8333, 0.3847], ["N", 1.0, 0.3333, 0.3847], ["H", 0.3333, 1.0, 0.3617], ["H", 0.1667, 0.1667, 0.3617], ["H", 0.3333, 0.5, 0.3617], ["H", 0.5, 0.8333, 0.3617], ["H", 0.6667, 0.6667, 0.3617], ["H", 0.6667, 0.1667, 0.3617], ["H", 0.8333, 0.5, 0.3617], ["H", 0.0, 0.8333, 0.3617], ["H", 1.0, 0.3333, 0.3617], ["Ga", 0.9998, 0.5073, 0.9993], ["Ga", 0.1649, 0.8366, 0.0028], ["Ga", 0.9989, 0.0034, 0.9998], ["Ga", 0.1675, 0.3361, 0.9971], ["Ga", 0.3356, 0.6717, 0.9998], ["Ga", 0.3352, 0.1682, 0.0008], ["Ga", 0.4985, 0.5022, 0.9997], ["Ga", 0.6689, 0.8359, 0.0005], ["Ga", 0.5032, 0.0005, 0.001], ["Ga", 0.664, 0.3355, 0.9997], ["Ga", 0.8336, 0.6693, 0.0007], ["Ga", 0.8342, 0.1704, 0.9995], ["N", 0.1678, 0.6695, 0.0145], ["N", 0.3362, 0.0019, 0.0151], ["N", 0.1688, 0.1716, 0.0135], ["N", 0.3315, 0.501, 0.0135], ["N", 0.5021, 0.8346, 0.0151], ["N", 0.4999, 0.3372, 0.0146], ["N", 0.6651, 0.667, 0.0143], ["N", 0.833, 0.0046, 0.0148], ["N", 0.6676, 0.1701, 0.0141], ["N", 0.8314, 0.5012, 0.0148], ["N", 0.9982, 0.8377, 0.0154], ["N", 0.003, 0.339, 0.0128], ["Ga", 0.1669, 0.6664, 0.0586], ["Ga", 0.3343, 0.0006, 0.059], ["Ga", 0.167, 0.1679, 0.058], ["Ga", 0.3327, 0.4995, 0.058], ["Ga", 0.5003, 0.8333, 0.0588], ["Ga", 0.5005, 0.3343, 0.0586], ["Ga", 0.6663, 0.6665, 0.0585], ["Ga", 0.8333, 0.0008, 0.0586], ["Ga", 0.6672, 0.1674, 0.0584], ["Ga", 0.8331, 0.5, 0.0585], ["Ga", 0.9993, 0.8341, 0.0591], ["Ga", 0.0011, 0.3343, 0.0577], ["N", 0.0, 0.5, 0.0731], ["N", 0.1667, 0.8333, 0.0731], ["N", 0.0, 0.0, 0.0731], ["N", 0.1667, 0.3333, 0.0731], ["N", 0.3333, 0.6667, 0.0731], ["N", 0.3333, 0.1667, 0.0731], ["N", 0.5, 0.5, 0.0731], ["N", 0.6667, 0.8333, 0.0731], ["N", 0.5, 0.0, 0.0731], ["N", 0.6667, 0.3333, 0.0731], ["N", 0.8333, 0.6667, 0.0731], ["N", 0.8333, 0.1667, 0.0731], ["Ga", 0.0, 0.5, 0.1173], ["Ga", 0.1667, 0.8333, 0.1173], ["Ga", 0.0, 0.0, 0.1173], ["Ga", 0.1667, 0.3333, 0.1173], ["Ga", 0.3333, 0.6667, 0.1173], ["Ga", 0.3333, 0.1667, 0.1173], ["Ga", 0.5, 0.5, 0.1173], ["Ga", 0.6667, 0.8333, 0.1173], ["Ga", 0.5, 0.0, 0.1173], ["Ga", 0.6667, 0.3333, 0.1173], ["Ga", 0.8333, 0.6667, 0.1173], ["Ga", 0.8333, 0.1667, 0.1173], ["N", 0.1667, 0.6667, 0.1318], ["N", 0.3333, 1.0, 0.1318], ["N", 0.1667, 0.1667, 0.1318], ["N", 0.3333, 0.5, 0.1318], ["N", 0.5, 0.8333, 0.1318], ["N", 0.5, 0.3333, 0.1318], ["N", 0.6667, 0.6667, 0.1318], ["N", 0.8333, 1.0, 0.1318], ["N", 0.6667, 0.1667, 0.1318], ["N", 0.8333, 0.5, 0.1318], ["N", 0.0, 0.8333, 0.1318], ["N", 1.0, 0.3333, 0.1318], ["Ga", 0.1667, 0.6667, 0.176], ["Ga", 0.3333, 1.0, 0.176], ["Ga", 0.1667, 0.1667, 0.176], ["Ga", 0.3333, 0.5, 0.176], ["Ga", 0.5, 0.8333, 0.176], ["Ga", 0.5, 0.3333, 0.176], ["Ga", 0.6667, 0.6667, 0.176], ["Ga", 0.8333, 1.0, 0.176], ["Ga", 0.6667, 0.1667, 0.176], ["Ga", 0.8333, 0.5, 0.176], ["Ga", 0.0, 0.8333, 0.176], ["Ga", 1.0, 0.3333, 0.176], ["N", 0.0, 0.5, 0.1905], ["N", 0.1667, 0.8333, 0.1905], ["N", 0.0, 0.0, 0.1905], ["N", 0.1667, 0.3333, 0.1905], ["N", 0.3333, 0.6667, 0.1905], ["N", 0.3333, 0.1667, 0.1905], ["N", 0.5, 0.5, 0.1905], ["N", 0.6667, 0.8333, 0.1905], ["N", 0.5, 0.0, 0.1905], ["N", 0.6667, 0.3333, 0.1905], ["N", 0.8333, 0.6667, 0.1905], ["N", 0.8333, 0.1667, 0.1905], ["Ga", 0.0, 0.5, 0.2347], ["Ga", 0.1667, 0.8333, 0.2347], ["Ga", 0.0, 0.0, 0.2347], ["Ga", 0.1667, 0.3333, 0.2347], ["Ga", 0.3333, 0.6667, 0.2347], ["Ga", 0.3333, 0.1667, 0.2347], ["Ga", 0.5, 0.5, 0.2347], ["Ga", 0.6667, 0.8333, 0.2347], ["Ga", 0.5, 0.0, 0.2347], ["Ga", 0.6667, 0.3333, 0.2347], ["Ga", 0.8333, 0.6667, 0.2347], ["Ga", 0.8333, 0.1667, 0.2347], ["N", 0.1667, 0.6667, 0.2492], ["N", 0.3333, 1.0, 0.2492], ["N", 0.1667, 0.1667, 0.2492], ["N", 0.3333, 0.5, 0.2492], ["N", 0.5, 0.8333, 0.2492], ["N", 0.5, 0.3333, 0.2492], ["N", 0.6667, 0.6667, 0.2492], ["N", 0.8333, 1.0, 0.2492], ["N", 0.6667, 0.1667, 0.2492], ["N", 0.8333, 0.5, 0.2492], ["N", 0.0, 0.8333, 0.2492], ["N", 1.0, 0.3333, 0.2492], ["H", 0.3333, 1.0, 0.2722], ["H", 0.1667, 0.1667, 0.2722], ["H", 0.3333, 0.5, 0.2722], ["H", 0.5, 0.8333, 0.2722], ["H", 0.6667, 0.6667, 0.2722], ["H", 0.6667, 0.1667, 0.2722], ["H", 0.8333, 0.5, 0.2722], ["H", 0.0, 0.8333, 0.2722], ["H", 1.0, 0.3333, 0.2722], ["O", 0.1767, 0.8421, 0.6771], ["Zr", 0.4971, 0.8156, 0.7038], ["O", 0.4562, 0.9415, 0.9032], ["O", 0.1836, 0.8363, 0.9065], ["O", 0.202, 0.3513, 0.7818], ["O", 0.9344, 0.5362, 0.9024], ["O", 0.6194, 0.0868, 0.8463], ["O", 0.8253, 0.1489, 0.6756], ["O", 0.9993, 0.6662, 0.7215], ["O", 0.6839, 0.3201, 0.6763], ["O", 0.2945, 0.9478, 0.8504], ["O", 0.4474, 0.2126, 0.8486], ["O", 0.8861, 0.6754, 0.8377], ["Zr", 0.9973, 0.1608, 0.9295], ["O", 0.5447, 0.7129, 0.9093], ["Zr", 0.995, 0.7084, 0.9307], ["O", 0.1767, 0.5012, 0.7287], ["O", 0.6368, 0.7958, 0.6762], ["Zr", 0.629, 0.9206, 0.8261], ["O", 0.6748, 0.4851, 0.7228], ["O", 0.1716, 0.3457, 0.9528], ["Zr", 0.3344, 0.9837, 0.9368], ["O", 0.3974, 0.4292, 0.8991], ["O", 0.4998, 0.9829, 0.9588], ["Zr", 0.3403, 0.0177, 0.7026], ["Zr", 0.3864, 0.5281, 0.7728], ["Zr", 0.7067, 0.1616, 0.7086], ["O", 0.3782, 0.1438, 0.9046], ["O", 0.8208, 0.658, 0.6753], ["O", 0.4881, 0.4955, 0.9566], ["O", 0.2016, 0.0157, 0.7318], ["Mg", 0.8227, 0.3785, 0.8048], ["Mg", 0.0623, 0.4922, 0.8756], ["O", 0.6973, 0.8465, 0.7897], ["Mg", 0.5226, 0.3282, 0.6952], ["O", 0.9794, 0.5274, 0.9581], ["O", 0.8313, 0.8076, 0.7273], ["Zr", 0.5921, 0.3732, 0.7627], ["O", 0.4055, 0.2504, 0.789], ["Mg", 0.9995, 0.1456, 0.6926], ["O", 0.3969, 0.3671, 0.7392], ["Zr", 0.2253, 0.1005, 0.8674], ["O", 0.4893, 0.9419, 0.7977], ["Mg", 0.4253, 0.3598, 0.828], ["O", 0.7842, 0.5156, 0.7839], ["O", 0.8569, 0.3448, 0.7279], ["Zr", 0.787, 0.5365, 0.8716], ["Zr", 0.4946, 0.6122, 0.8637], ["O", 0.9957, 0.0353, 0.9597], ["Zr", 0.6618, 0.6489, 0.7034], ["O", 0.8477, 0.0715, 0.8368], ["Zr", 0.8235, 0.2071, 0.8679], ["O", 0.6342, 0.2437, 0.789], ["O", 0.6758, 0.8366, 0.959], ["Zr", 0.2293, 0.1776, 0.7585], ["O", 0.2196, 0.2348, 0.8386], ["O", 0.6082, 0.9742, 0.7299], ["O", 0.6932, 0.2308, 0.9008], ["O", 0.6936, 0.7813, 0.8472], ["Mg", 0.2915, 0.4087, 0.7041], ["O", 0.2567, 0.5917, 0.8937], ["O", 0.6139, 0.5184, 0.8475], ["O", 0.4945, 0.4832, 0.6774], ["Zr", 0.0513, 0.2299, 0.8173], ["Zr", 0.2991, 0.7879, 0.8746], ["O", 0.9454, 0.3074, 0.7901], ["Mg", 0.8379, 0.4908, 0.6986], ["O", 0.133, 0.2354, 0.7278], ["O", 0.6561, 0.3352, 0.9576], ["O", 0.1508, 0.3206, 0.6735], ["O", 0.3526, 0.6776, 0.7811], ["Zr", 0.4605, 0.1068, 0.8119], ["O", 0.3466, 0.6709, 0.9585], ["Zr", 0.4878, 0.3406, 0.929], ["O", 0.0016, 0.516, 0.6732], ["Zr", 0.3065, 0.8213, 0.7724], ["O", 0.661, 0.4829, 0.9092], ["O", 0.9991, 0.9849, 0.6756], ["O", 0.8412, 0.6854, 0.9595], ["O", 0.5036, 0.9935, 0.6777], ["Zr", 0.6081, 0.9104, 0.9266], ["Mg", 0.9413, 0.6685, 0.7622], ["Zr", 0.0946, 0.8118, 0.8244], ["O", 0.8151, 0.3856, 0.8502], ["O", 0.0322, 0.0865, 0.7811], ["Mg", 0.8869, 0.9105, 0.8745], ["O", 0.5179, 0.1839, 0.7256], ["Mg", 0.6932, 0.6757, 0.9326], ["O", 0.079, 0.0992, 0.8965], ["Zr", 0.1491, 0.6369, 0.7018], ["O", 0.5012, 0.6559, 0.7279], ["O", 0.1244, 0.6726, 0.8504], ["Zr", 0.8536, 0.9415, 0.76], ["Zr", 0.3264, 0.5275, 0.93], ["O", 0.7904, 0.0191, 0.9022], ["O", 0.8726, 0.1113, 0.7344], ["O", 0.1072, 0.7052, 0.7862], ["Zr", 0.0136, 0.3166, 0.7479], ["O", 0.2662, 0.9709, 0.7933], ["O", 0.3601, 0.1638, 0.9597], ["Zr", 0.7371, 0.6784, 0.8096], ["O", 0.9617, 0.311, 0.9053], ["O", 0.3244, 0.6773, 0.6756], ["Mg", 0.9932, 0.8276, 0.6973], ["O", 0.3993, 0.5272, 0.8256], ["O", 0.1598, 0.8485, 0.9614], ["Mg", 0.5177, 0.125, 0.8787], ["O", 0.8415, 0.1934, 0.9573], ["O", 0.3575, 0.1669, 0.6749], ["O", 0.5712, 0.5388, 0.783], ["O", 0.0223, 0.3336, 0.8498], ["O", 0.4633, 0.7833, 0.8526], ["O", 0.0518, 0.9472, 0.8477], ["Zr", 0.8286, 0.3506, 0.9337], ["O", 0.8675, 0.7444, 0.9005], ["O", 0.3189, 0.8235, 0.726], ["O", 0.9146, 0.8058, 0.7862]]}, "definitions": "The barrier for holes is the channel's valence edge less the insulator's, and that for electrons is the insulator's conduction edge less the channel's. By our own rule, the glass's valence edge passes over one filled level for every 20 anions, which in oxides usually puts it 0.2 to 0.7 eV under the highest, and with nitrogen can put it further. Its conduction edge passes over up to as many empty levels that are spread over fewer than ten atoms.", "notes_on_the_results": {"known_limit": "Against 12 measured cases on GaN and SiC, ten of this method's conduction edges were within about 0.8 eV, as often high as low. MgO's was about 3 eV too low, and that of an oxide of Al and Ti 1.5 eV too high. So a change in the barrier for electrons between insulators was no better than predicting none. "}, "run_times": ["r²SCAN and HSE06 on the channel's crystal (4 atoms): 11 s on 16 vCPUs (Intel Xeon).", "melt, quench and vibrations of the glass with PET-MAD, 6 runs (108 atoms): 1,157 to 1,258 s each on 4 vCPUs (Intel Xeon).", "r²SCAN relaxation of the glass in the DFT code, 6 runs (108 atoms): 94 to 515 s each on 16 vCPUs (AMD EPYC, Intel Xeon).", "levels of the glass in the DFT code, once with HSE06 and twice with dielectric-dependent PBE0, 6 runs (108 atoms): 250 to 481 s each on 16 vCPUs (AMD EPYC).", "melt and quench of the insulator on the channel with PET-MAD, 10 runs (285 atoms): 736 to 1,942 s each on 16 vCPUs (AMD EPYC, Intel Xeon).", "r²SCAN relaxation of the stack in the DFT code, 10 runs (375 atoms): 275 to 1,106 s each on 16 vCPUs (AMD EPYC, Intel Xeon)."]}